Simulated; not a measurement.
{"formula": "SnHPO3", "space_group": "Cc", "property": "Bader charges", "method": {"name": "r²SCAN+rVV10, with Bader's analysis of the density", "program": "our DFT code", "known_error": "In our tests on over 100 crystals, our DFT code's and VASP's mean charges of an element differed by 0.01 e in the median, and by about 0.3 e at most, in perchlorates, where our DFT code's match a calculation with all the electrons."}, "notes": ["A Bader charge is not an oxidation state: in a salt it's usually smaller, and in an alloy it also counts how the atoms share the space.", "Our own script averages the atoms' charges, and gives any maximum of the density on a bond between two like atoms of a non-metal or metalloid to those atoms.", "The values leave out spin–orbit coupling.", "The remaining notes are on the crystal's structure and ground state.", "The gap in r²SCAN+rVV10 is typically 20 to 30% too narrow, by our tests."], "values": {"mean_charges_e": {"Sn": 1.51, "H": -0.59, "P": 3.67, "O": -1.53}, "mean_basin_volumes_Å3": {"Sn": 24.5, "H": 10.6, "P": 3.6, "O": 15.0}}, "structure": {"cell": {"a": 7.053, "b": 12.112, "c": 4.649, "beta": 122.48}, "sites": [["Sn", "4a", 0, 0.1333, 0], ["H", "4a", 0.055, 0.44, 0.5662], ["P", "4a", 0.3983, 0.1381, 0.8413], ["O", "4a", 0.0363, 0.2803, 0.2772], ["O", "4a", 0.2231, 0.0745, 0.5239], ["O", "4a", 0.2953, 0.1937, 0.0248]], "relaxed_in": "r²SCAN+rVV10", "starting_structure": "a measured one from the Crystallography Open Database"}, "ground_state": {"method": "r²SCAN+rVV10", "program": "our DFT code", "energy_above_hull_meV_per_atom": 6, "magnetic_order": "none"}, "run_times": {"this_property": ["Our DFT code, r²SCAN+rVV10 single point with Bader charges (12 atoms, 216 k-points): 12 s on 16 vCPUs (AMD EPYC)."]}}